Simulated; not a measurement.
{"film": "amorphous InGaZnO₄ of low density (4.75 g/cm³)", "defect": "one F in place of an O", "series": "F atoms in place of O in amorphous InGaZnO₄ of low density (4.75 g/cm³), from site to site", "method": "Plane-wave PAW DFT in our DFT code, at the one k-point (¼, ¼, ¼) and at the film's own fixed lattice. r²SCAN found the structures, with the middle of a smooth cutoff at 330 eV in the searches and then at 540 eV. HSE06, DD-PBE0 and HISS are single points at those structures, at 510 eV. DD-PBE0 has 1/ε∞ = 0.337 of exact exchange, by the film's calculated ε∞, and HISS is a double range-separated hybrid. An even number of electrons was relaxed without spin, and then tested for a lower magnetic state in r²SCAN, but not in the hybrids. \"HSE06, relaxed\" is no single point, but has each structure converged again in HSE06. At each charge DFT relaxed starting structures about the site. Where a first round of those gave a form of the wanted sort, with an even number of electrons, a learned potential proposed more. The lowest form of that sort was taken, which needn't be the lowest in the cell. Where hops were searched, it then settled, step by step, into any lower minimum that it reaches with its charge kept, either over less than 0.2 eV or, if that minimum is no hop away, by a way no higher than its lowest hop. The film wasn't annealed about it. At +1 it's the ion F⁻ at the chosen O's site, or within 2.5 Å of it. At −1, r²SCAN searched for a form that traps two further electrons on metals, of which one lies within 4.2 Å of that site or of the ion. Where there is none, or the level (+1/−1) lies over the conduction edge, it's a shallow donor as far as this search shows, and any such trap is at most metastable. Its starts had the ion at or beside its site, so that form and level are for an ion that has had no time to diffuse away. Parting into a neutral vacancy and a distant ion is often lower, and is estimated apart, where both were calculated. That adds the vacancy's formation energy to that of the added ion that is its cell's lowest in r²SCAN, with no interaction or barrier. Charge 0 wasn't searched, since all three traps of one electron that we tested gave it to the band in a larger cell. A formation energy has the Fermi level at the same method's conduction edge, counts F from ½F₂ and O from ½O₂ at rest, and has Kumagai and Oba's correction for a charge's images. A level (q/q′) is the Fermi level at which those charges' lowest forms tie. Unless they say otherwise, levels are counted from the same method's conduction edge in the perfect cell, with its atoms at rest, so a positive one is in the band. The valence edge is that cell's highest filled level, and a level under it means that the holes would rather be in the band. Two charges' forms may lie at different places, and what is calculated from both then includes the energy of that move. The edges are from a 2×2×2 mesh through Γ. Electrons that spread over more than a quarter of the atoms are the band's, and give no value. Atoms' charges and spins, lengths and harmonic wavenumbers are r²SCAN's, the last with all but the defect's own atoms held. A free energy adds the ideal gases, those atoms' modes and an O₂'s spin states, less the chosen O's three modes for each O of the film that those atoms include or replace, and no other change in the film's vibrations or edges. To see whether the glass itself had relaxed, each of r²SCAN's forms was undone and relaxed, which can miss a gain. A form one hop away wasn't, and may include one. It's the end of a hop that was recorded, and others may end lower. In, Ga and Zn count as bonded to O, F or N within 2.65, 2.35 and 2.5 Å, and to Cl within 0.35 more. Two anions are bonded within 2.1 Å, or 2.3 with Cl. A metal's count of O leaves out an added O₂. Its bond to O is broken or made if it passes that length by 0.15 Å on both sides. Coordinates are in Å from the middle of the defect's anions, or from the O that has most of a lone hole, as are a form's distances to the chosen site and to other forms. The film's change leaves out any atom that is added or taken out, with its bonds.", "film's_making": "The film is modelled by 8 cubic, periodic and stoichiometric cells of 168 atoms, with no surface and no hydrogen of their own. A learned potential cooled each from a melt, at 10 K/ps from 1,900 to 700 K, in a swollen box that it then released, which left it less dense, with wider voids. r²SCAN relaxed the cells to zero pressure, though a cube keeps a shear stress of about 1 GPa, and aged them: it put a vacancy (neutral, and +2) or a proton at each O, or a hydride beside each metal atom, relaxed, undid that and relaxed again, and kept any form that was over 0.04 eV lower with no O–O or metal–metal bond. A wider search can still find lower ones. A sputtered or ALD film isn't made so, and its structure may differ.", "known_errors": "At 30 sites of ten such defects in three compositions, r²SCAN's search was repeated with up to twice the starts and other random shakes. Of their 55 forms, 51 kept their energy within 0.05 eV. The other four differed by 0.3 to 0.5 eV (20 to 35% of r²SCAN's mean gap), two each way, so a search can miss a lower form. The two that fell were among the five traps beside F or Cl, so the level (+1/−1) may well be too high, there by 0.15 eV. In cells four times as large, relaxed again in r²SCAN at the lower cutoff and with no new search, 55 formation energies moved by 0.13 eV, and 39 levels by 0.12 (root mean squares; both about 9% of that gap). Those of charged added O, of two holes and of two trapped electrons moved by up to 0.5. At the same structures, 16 r²SCAN levels differed in VASP by 0.04 eV, and 47 formation energies by 0.08 (root mean squares; 3 and 6% of that gap). From each method's conduction edge, 27 two-electron levels of added O, and of N, F or Cl in an O's place, lay on average 0.60 eV higher in r²SCAN than in the RPA with G₀W₀'s edge, and 0.42 higher in HSE06 (20 and 14% of G₀W₀'s gap). DD-PBE0's and HISS's differed from the RPA's by 2 and 4% of it (root mean squares).", "lab_check": "No energy or level of this defect in an amorphous film was compared with a measurement, so those and their trends with composition are unchecked. In crystals, the enthalpies of making ZnF₂ and GaF₃ from their metals' oxides and F₂, with O₂ given off, were compared with measured ones, at 298 K and with r²SCAN's harmonic modes. HSE06's were 2.5% off (0.05 eV for each F; a root mean square), within our bar of 0.2 eV, r²SCAN's and DD-PBE0's 3%, and HISS's 6%. In crystalline In₂O₃ and ZnO, r²SCAN's search found no form that traps further electrons. That agrees with measured films of In₂O₃ and (Mg,Zn)O, in which F is a shallow donor, though most of their F gives no carrier. HSE06's gap of amorphous InGaZnO₄ is 21% under measured ones, and DD-PBE0's and HISS's are 8 to 9% over.", "cell": {"atoms": "In24 Ga24 Zn24 O96", "side_Å": 13.84, "film's_density_g/cm³": 4.75}, "site": "cell 6, site 84 (InGa2Zn), an O that was chosen at random, apart from its cell's others", "that_O_in_the_perfect_film": {"its_metals_(and_how_many_O_each_has)": "Ga at 1.84 Å (4 O), Ga at 2.02 Å (5 O), In at 2.25 Å (6 O), Zn at 2.35 Å (5 O)", "Bader_charge_e": -1.32, "electron's_potential_energy_over_the_mean_at_O_eV": 0.06, "atoms_within_3.5_Å_of_it_xyz": "O 0.00 0.00 0.00; Ga -1.12 -1.12 0.93; Ga 1.49 -0.61 -1.21; In 1.36 1.36 1.17; Zn -1.75 1.57 0.18; O 2.69 0.07 0.18; O -0.59 2.02 1.78; O 0.80 -2.43 -1.23; O -2.51 0.13 1.33; O 1.15 0.60 -2.56; Ga 0.24 2.14 -2.08; O 1.31 2.64 -0.62; O -1.89 -2.48 -0.02; O -0.57 -1.83 2.52; O -1.49 2.47 -1.52; O 1.73 0.10 2.94"}, "cell's_gap_eV": {"r²SCAN": 1.45, "HSE06": 2.57, "DD-PBE0": 4.1, "HISS": 3.4, "HSE06, relaxed": 2.64}, "calculated_static_permittivity_in_the_correction": 8.0, "charges": [{"charge": "+1", "starting_structures": "26", "it_is": "a fluoride ion", "its_anions": [{"atom": "F", "its_metals_(and_how_many_O_each_has)": "Ga at 1.91 Å (3 O), Ga at 2.33 Å (4 O), In at 2.44 Å (5 O)", "Bader_charge_e": -0.8}], "from_the_chosen_site_Å": 0.21, "film's_change": {"furthest_move": "Ga by 0.29 Å"}, "atoms_within_3.5_Å_xyz": "F 0.00 0.00 0.00; Ga -1.27 -1.03 0.99; Ga 1.74 -0.49 -1.47; In 1.53 1.55 1.10; Zn -1.77 1.83 0.15; O -0.45 2.10 1.66; O 2.73 0.20 0.01; O 0.96 -2.23 -1.34; O -2.50 0.33 1.21; O -1.82 -2.31 -0.16; O 1.17 0.74 -2.66; O -0.50 -1.64 2.48; O 1.39 2.74 -0.71; Ga 0.30 2.29 -2.17; O -1.42 2.61 -1.59; O 1.86 0.24 2.80; Zn -0.20 -3.46 -0.42", "its_own_atoms'_wavenumbers_cm⁻¹": [395, 262, 184], "formation_energy_eV": {"r²SCAN": -0.77, "HSE06": -0.61, "DD-PBE0": -0.03, "HISS": -0.36, "HSE06, relaxed": -0.57}, "of_which_the_images'_correction_in_r²SCAN_eV": 0.16, "to_add_for_a_free_energy_eV": {"against": "1 bar of F₂ and 0.2 bar of O₂", "100 °C": -0.07, "400 °C": -0.12}}, {"charge": "−1", "starting_structures": "43, of which 25 shared their charge with a band, or had no bond to hold it", "it_is": "a fluoride ion, with two electrons trapped near it", "its_anions": [{"atom": "F", "its_metals_(and_how_many_O_each_has)": "Ga at 1.89 Å (3 O), Zn at 2.44 Å (4 O), In at 2.60 Å (4 O)", "Bader_charge_e": -0.81}], "trapped_electrons": {"of_the_highest_filled_level": "In with 4 O has 20% (and gains 0.50 e), In with 4 O has 19% (and gains 0.57 e)", "closest_of_those_metals": "In–In at 2.88 Å, against 3.53 in the perfect film"}, "from_the_chosen_site_Å": 0.21, "film's_change": {"furthest_move": "O by 2.00 Å", "move_over_0.5_Å": "2 O and 1 Ga", "bonds_broken": "1 In–O", "bonds_made": "1 In–O and 1 Ga–O"}, "atoms_within_3.5_Å_xyz": "F 0.00 0.00 0.00; Ga -1.12 -1.03 1.13; Ga 1.81 -0.50 -1.55; Zn -1.65 1.78 0.20; In 1.73 1.53 1.21; O -0.36 2.05 1.72; O -2.42 0.29 1.30; O 2.79 0.16 -0.12; O 0.99 -2.24 -1.40; O -1.71 -2.30 -0.02; O 1.17 0.72 -2.73; O -0.26 -1.60 2.59; O 1.45 2.68 -0.68; Ga 0.37 2.28 -2.16; O -1.36 2.59 -1.57; Zn -0.17 -3.46 -0.46", "its_own_atoms'_wavenumbers_cm⁻¹": [406, 247, 172], "trapped_electrons'_Kohn–Sham_level_from_the_conduction_edge_eV": {"r²SCAN": -0.33, "HSE06": -0.88, "DD-PBE0": -2.12, "HISS": -1.3, "HSE06, relaxed": -0.98}, "formation_energy_eV": {"r²SCAN": 0.48, "HSE06": 0.27, "DD-PBE0": -0.24, "HISS": 0.21, "HSE06, relaxed": 0.24}, "of_which_the_images'_correction_in_r²SCAN_eV": 0.1, "to_add_for_a_free_energy_eV": {"against": "1 bar of F₂ and 0.2 bar of O₂", "100 °C": -0.07}}], "between_the_charges'_forms_in_r²SCAN_Å": {"+1 and −1": 0.0}, "levels_from_the_conduction_edge_eV": {"(+1/−1)": {"r²SCAN": 0.63, "HSE06": 0.44, "DD-PBE0": -0.1, "HISS": 0.29, "HSE06, relaxed": 0.41}}, "stablest_of_these_charges_at_the_conduction_edge,_before_any_hop": {"r²SCAN": "+1", "HSE06": "+1", "DD-PBE0": "−1", "HISS": "+1", "HSE06, relaxed": "+1"}, "those_methods_agree_on_it": false, "formation_energy_of_this_site's_bare_vacancy,_before_any_settling_elsewhere,_by_charge_eV": {"0": {"r²SCAN": 4.22, "HSE06": 4.06, "DD-PBE0": 4.27, "HISS": 4.53, "HSE06, relaxed": 4.06}}, "energy_of_filling_it_from_½F₂,_with_electrons_at_the_conduction_edge_eV": {"from charge 0 to +1": {"r²SCAN": -4.99, "HSE06": -4.67, "DD-PBE0": -4.3, "HISS": -4.89, "HSE06, relaxed": -4.63}}, "if_it_parts_into_that_vacancy_and_a_distant_ion": {"added_ions_compared_in_this_cell": 2, "formation_energy_of_the_lowest_at_−1_eV": {"r²SCAN": -3.68, "HSE06": -3.76, "DD-PBE0": -4.45, "HISS": -4.29, "HSE06, relaxed": -3.78}, "its_sum_with_the_neutral_vacancy's_eV": {"r²SCAN": 0.54, "HSE06": 0.3, "DD-PBE0": -0.18, "HISS": 0.24, "HSE06, relaxed": 0.28}, "that_sum_over_the_searched_form_at_−1_eV": {"r²SCAN": 0.05, "HSE06": 0.03, "DD-PBE0": 0.06, "HISS": 0.03, "HSE06, relaxed": 0.04}, "level_(+1/−1)_with_that_sum,_from_the_conduction_edge_eV": {"r²SCAN": 0.65, "HSE06": 0.46, "DD-PBE0": -0.07, "HISS": 0.3, "HSE06, relaxed": 0.43}}, "notes": ["At charge −1, in r²SCAN, the highest filled level lies within 0.55 eV of the conduction edge, so in a larger cell the band may take its electrons.", "At charge −1, the film doesn't go back once the defect is undone, but in r²SCAN stays 0.24 eV over where it began.", "In r²SCAN, HSE06, HISS and relaxed HSE06 it's a shallow donor here, unless the ion can leave its site behind, and this form at −1 is at most metastable."], "note_on_the_runs": "A run of rough relaxations has up to four, with the time of all and the steps of the longest.", "run_times": ["rough r²SCAN relaxations of a search, in our DFT code, 29 runs (168 atoms): 106 to 1,964 s each on 4 vCPUs (AMD EPYC, Intel Xeon).", "relaxations with a learned potential, and not DFT (168 atoms): 5 s on one shared H100.", "r²SCAN relaxation and single point, in our DFT code, 4 runs (168 atoms): 180 to 958 s each on 8 vCPUs (AMD EPYC, Intel Xeon).", "single points in HSE06, DD-PBE0, HISS, with the search for lower states, in our DFT code, 2 runs (168 atoms): 47 s each on one H100.", "HSE06 relaxation and single point, in our DFT code, 3 runs (168 atoms): 25 to 31 s each on one H100.", "r²SCAN force constants by finite differences, in our DFT code, 3 runs (168 atoms): 278 to 672 s each on 8 vCPUs (AMD EPYC, Intel Xeon).", "the molecule F₂ in each method, with its modes, in our DFT code (2 atoms): 210 s on 8 vCPUs (Intel Xeon).", "the molecule O₂ in each method, in our DFT code (2 atoms): 75 s on one H200.", "rough r²SCAN relaxations of a search, in our DFT code (168 atoms): 63 s on 8 vCPUs (AMD EPYC).", "single points in HSE06, DD-PBE0, HISS, with the search for lower states, in our DFT code (168 atoms): 61 s on one H200.", "single points in r²SCAN, HSE06, DD-PBE0, HISS, with the search for lower states, in our DFT code (168 atoms): 139 s on one H200.", "single points in HSE06, with the search for lower states, in our DFT code (168 atoms): 41 s on one H200."]}